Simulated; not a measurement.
{"formula": "FeCo4Ni8", "space_group": "C2/m", "property": "magnetocrystalline anisotropy and orbital moments", "method": {"name": "r²SCAN with spin–orbit coupling, in the projected form, by second variation, summed by tetrahedra, without the spins' canting", "program": "dft", "known_error": "On 20 ferromagnetic metals in our tests, given their measured structures and orders, it had the measured easy direction for 16 and the anisotropy constant within a factor of two for 10, but another order can reverse its sign. r²SCAN has no unique form for spins that can tilt. On 60 random magnets with small cells, in the DFT code but with smearing, older PAW data and coarser k-meshes, the spin–orbit part in its multicollinear form, which we trust less, differed from the projected form's by a median of 21%, and had the other sign for 6."}, "notes": ["The anisotropy is for 0 K, and includes the dipolar energy. We haven't tested the orbital moments against measurements.", "An element's sites are numbered as they come in the structure.", "The remaining notes are on the crystal's structure and ground state.", "r²SCAN puts the magnetic metals Cr, Fe and Co too low in energy beside many of their compounds, so one that has been made can seem unstable, most of all where that element is among its competing phases.", "r²SCAN can give a metal moments that are too large, or that the real one lacks, and can choose the wrong order."], "caution": "Some of these results are doubtful; see the notes after them.", "values": {"anisotropy_constant_MJ_per_m3": 0.017, "anisotropy_energy_meV_per_magnetic_atom": 0.0012, "easy_axis": "[−0.07 0 1]", "hard_axis": "b", "direction_is_clear_of_the_k_point_error": false, "spin_magnetisation_T": 1.33, "orbital_moments_μB": {"spins along [−0.07 0 1]": {"Fe": 0.05, "Co1": 0.081, "Co2": 0.075, "Ni1": 0.043, "Ni2": 0.05, "Ni3": 0.042, "Ni4": 0.053}, "spins along [1 0 0.11]": {"Fe": 0.051, "Co1": 0.079, "Co2": 0.081, "Ni1": 0.048, "Ni2": 0.052, "Ni3": 0.041, "Ni4": 0.043}}}, "structure": {"cell": {"a": 7.854, "b": 3.466, "c": 10.232, "beta": 94.63}, "sites": [["Fe", "2a", 0, 0, 0], ["Co", "4i", 0.1571, 0, 0.5377], ["Co", "4i", 0.3857, 0, 0.845], ["Ni", "4i", 0.0814, 0, 0.769], ["Ni", "4i", 0.2276, 0, 0.3086], ["Ni", "4i", 0.3061, 0, 0.078], ["Ni", "4i", 0.4635, 0, 0.6151]], "relaxed_in": "r²SCAN", "starting_structure": "a calculated one from the Alexandria database"}, "ground_state": {"method": "r²SCAN", "program": "dft", "energy_above_hull_meV_per_atom": 35, "magnetic_order": "ferromagnetic"}, "notes_on_the_results": {"notes": ["Spin–orbit coupling is added to the collinear state by second variation. In r²SCAN the spin moments within atomic spheres are Fe 3.02, Co1 2.00, Co2 1.93, Ni1 0.76, Ni2 0.79, Ni3 0.76, Ni4 0.75 μB. The magnetic atoms are taken to be those of Fe, Co1, Co2, Ni1, Ni2, Ni3 and Ni4.", "The easiest direction comes out as [−0.07 0 1]. Spins along [1 0 0.11] cost 0.0012 meV per magnetic atom more, and along b, the hardest, 0.0333. The barrier between the first two is K = 0.017 MJ/m³, to within about 0.042 from the k-points and how they are summed. K is too near its error, so which direction is easier isn't settled.", "In meV per magnetic atom, the energy along [1 0 0.11] less that along [−0.07 0 1] is made of −0.0036 from spin–orbit coupling in second variation with smearing, +0.0056 from removing the smearing and −0.0008 from the dipolar fields between the atoms (without a sample's shape). Half the change in each element's spin–orbit energy is Fe −0.0015, Co −0.0138, Ni +0.0115. That splits what two elements cause together equally between them, and would add up to the first part if second order were exact. The shares leave out what removing the smearing adds, so they are at best a rough guide to which element causes the anisotropy.", "Orbital moments are means over a site's atoms, projected on orthogonalised (Löwdin) atomic orbitals, in second variation, and positive where parallel to the atom's spin.", "The anisotropy field 2|K|/M would be 0.0330 T and the hardness 0.11, but no field, magnetic hardness or energy product is given as a value, since K's sign isn't settled.", "The elements' parts nearly cancel, so second variation may be far off a self-consistent result.", "The dipolar part is summed over the spin density of the run without spin–orbit coupling. It leaves out each atom's field on itself, taking an atom to be all the points that lie nearest to it.", "In its projected form, r²SCAN sees the spin density only along the direction that is being tested, so a tilt of the spins away from that direction has no exchange field. Symmetry lets the spins cant when they lie along some of these directions. The projected form leaves out the energy of that canting, which can exceed the whole anisotropy, and reverse its sign.", "The finest k-mesh has 2,304 points. The directions' energies are summed on it by tetrahedra, which have no smearing but converge more slowly with the k-mesh. The density, the spin and orbital moments and the elements' shares have a Gaussian smearing of 0.1 eV. The PAW data and the cutoff, of 561 eV, are the defaults of the DFT code."]}, "run_times": {"this_property": ["r²SCAN single point (13 atoms, 288 k-points, spin-polarised): 41 s on 8 vCPUs (Intel Xeon).", "NumPy and SciPy, dipolar sum over the spin density: 5 s on 8 vCPUs (Intel Xeon).", "r²SCAN single point with force-theorem magnetic anisotropy, continued from the converged state (13 atoms, 288 k-points, 2,304-point k-mesh for the non-self-consistent bands, spin-polarised): 6.0 min on 8 vCPUs (Intel Xeon).", "Together these used 55 vCPU-minutes."]}}